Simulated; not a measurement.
{"formula": "CoPO4", "space_group": "C222_1", "property": "magnetic ground state among collinear orders", "method": {"name": "r²SCAN+U (U = 2.3 eV on Co)", "program": "dft", "known_error": "On oxides and halides with a U in our tests, it told rightly whether a magnet has a net moment or is an antiferromagnet in 158 of 184, missed measured ordered moments by 0.3 μB on average, and gave an order to 10 of 11 that really have none. Its competing phases and elements may have used any of our builds. Put on one zero, their energies agreed within 0.13 meV per atom in nine of ten, but about one magnetic run in fifty ended in another state."}, "notes": ["The moments are spins alone, and a site's is that within a sphere whose radius is about 0.4 of its atom's shortest bond.", "A label such as O1 counts that element's sites, in the structure's order.", "In our tests on oxides, the gap in r²SCAN with a U missed measured ones by 0.5 eV on average, and was about as often too wide as too narrow."], "caution": "Some of these results are doubtful; see the notes after them.", "structure": {"cell": {"a": 7.188, "b": 7.348, "c": 6.531}, "sites": [["Co", "4a", 0.1803, 0, 0], ["P", "4b", 0, 0.3132, 0.25], ["O", "8c", 0.0268, 0.1952, 0.0575], ["O", "8c", 0.1717, 0.4343, 0.2813]], "relaxed_in": "r²SCAN+U (U = 2.3 eV on Co)", "starting_structure": "a calculated one from the Open Quantum Materials Database"}, "values": {"magnetic_order": "antiferromagnetic", "kind_of_order_is_decided_in_this_method": true, "net_moment_μB_per_formula_unit": 0.0, "site_moments_μB": {"Co": [2.9, -2.9], "O1": [0.12, -0.12], "O2": [0.14, -0.14]}, "list_of_orders": [{"order": "the ground state's order (spins opposed in all of the Co–Co pairs at 4.17 Å, all at 5.02 Å and none at 5.14 Å)", "energy_meV_per_magnetic_atom": -19.7}, {"order": "spins opposed in none of the Co–Co pairs at 4.17 Å, half at 5.02 Å and half at 5.14 Å", "energy_meV_per_magnetic_atom": -12.8}, {"order": "spins opposed in none of the Co–Co pairs at 4.17 Å, all at 5.02 Å and all at 5.14 Å", "energy_meV_per_magnetic_atom": -11.7}, {"order": "spins opposed in half of the Co–Co pairs at 4.17 Å, half at 5.02 Å and none at 5.14 Å", "energy_meV_per_magnetic_atom": -10.0}, {"order": "parallel spins", "energy_meV_per_magnetic_atom": 0}]}, "ground_state": {"method": "r²SCAN+U", "program": "dft", "energy_above_hull_meV_per_atom": 67}, "notes_on_the_results": {"notes": ["By their coarse meshes of k-points, the list's energies can be several meV off.", "Another structure of this formula, one from the Materials Project in space group Cmcm, lies 52 meV per atom below the crystal.", "Another structure of this formula, one from the Materials Project in space group Pnma, lies 45 meV per atom below the crystal.", "Spins are opposed in all of the Co–Co pairs at 4.17 Å and in all at 5.02 Å. The spins form alternating (001) layers, 3.3 Å apart.", "This is the lowest state found from ten collinear starts. The list's distances and energies, per Co, are from rougher runs with fewer k-points, on the structure relaxed from parallel spins. With the full k-points, and relaxed only where that promised a gain, this state lies 19.6 meV per Co below parallel spins. Relaxing this order promised next to no gain, so its structure is the one to which the parallel start relaxed. The list leaves out further states, from −9.9 up.", "The electrons with a U may settle in several states, and this is the lowest that a search found in this cell."]}}